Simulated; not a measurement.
{"formula": "Rb3Al2(PO4)3", "space_group": "Cmc2_1", "property": "spin–orbit splittings at the band edges", "method": {"name": "r²SCAN with spin–orbit coupling", "program": "dft", "known_error": "In our tests on 11 semiconductors with no atom heavier than tellurium, r²SCAN's split-off energies were typically 5% under the measured ones (in Carrier and Wei, arXiv:cond-mat/0403409), while its gaps are usually too narrow, and its spin splittings have had only one test against measurement (Sakano et al., arXiv:1205.3005)."}, "notes": ["The bands, and so the gap, were made self-consistent with spin–orbit coupling, with no atom moved.", "Coordinates of k are in the reciprocal axes of the conventional cell.", "The remaining notes are on the crystal's structure and ground state.", "A real form can lie above another if it is made at high pressure or temperature. DFT can also misrank two forms, as r²SCAN puts rutile above anatase, and hcp Co above bcc.", "The gap in r²SCAN is typically 20 to 30% too narrow, by our tests."], "caution": "The crystal's structure or ground state is in some doubt; see the notes after the results.", "structure": {"cell": {"a": 17.154, "b": 8.56, "c": 8.904}, "sites": [["Rb", "4a", 0, 0.1457, 0], ["Rb", "8b", 0.1137, 0.4482, 0.307], ["Al", "8b", 0.1675, 0.1565, 0.6539], ["P", "4a", 0, 0.2704, 0.5912], ["P", "8b", 0.2053, 0.1687, 0.9912], ["O", "4a", 0, 0.1938, 0.4387], ["O", "4a", 0, 0.4468, 0.5887], ["O", "8b", 0.0713, 0.2108, 0.6893], ["O", "8b", 0.1541, 0.3068, 0.0186], ["O", "8b", 0.1688, 0.0195, 0.059], ["O", "8b", 0.2111, 0.3115, 0.5561], ["O", "8b", 0.2181, 0.1332, 0.8221]], "relaxed_in": "r²SCAN", "starting_structure": "a measured one from the Crystallography Open Database"}, "values": {"r²SCAN_gap_without_the_coupling_eV": 5.19, "r²SCAN_gap_with_the_coupling_eV": 5.19, "valence_top_at": "near k = (0.83, 0.17, 0)", "conduction_bottom_at": "Γ", "valence_spin_splitting_meV": 2, "valence_spin_splitting_coefficient_α_eV_Å": "under 0.05", "conduction_spin_splitting_meV": 0, "conduction_spin_splitting_coefficient_α_eV_Å": "under 0.05"}, "ground_state": {"method": "r²SCAN", "program": "dft", "energy_above_hull_meV_per_atom": 6, "magnetic_order": "none"}, "notes_on_the_results": {"notes": ["Without the coupling, neither edge is a threefold level that lies clear of the other bands, so no split-off energy is given.", "Spins at the valence edge: the band's two branches lie 1.6 meV apart. The edge lies 0.137 Å⁻¹ from the zone-boundary point k = (1, 0, 0), where time reversal makes them meet, and under 1 meV higher than the band there. Near that point they have no splitting that is linear in k, or one with a coefficient under 0.05 eV Å. The fit gives about 0.007, which is too small to be resolved here.", "Spins at the conduction edge: the band's two branches lie within 1 meV of each other. Near Γ they have no splitting that is linear in k, or one with a coefficient under 0.05 eV Å.", "The remaining notes are on the crystal's structure and ground state.", "The crystal lies 6 meV per atom above another structure of this formula, one built by analogy with a form of Tl₃Al₂P₃O₁₂, in space group Pnma."]}, "run_times": {"this_property": ["r²SCAN+SOC single point with band energies (40 atoms, 3×3×3 k-mesh, with a search for the band edges over many further k-points): 2.9 min on 16 vCPUs (AMD EPYC)."]}}